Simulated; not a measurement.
{"formula": "YAu2Zn3", "space_group": "P6/mmm", "property": "relaxed structure and formation energy", "method": {"name": "r²SCAN", "program": "our DFT code", "known_error": "On alloys and other crystals with few anions or none in our tests, it missed measured formation enthalpies by 0.05 eV per atom and volumes by 1.5% on average. Its competing phases and elements may have used any of our builds. Put on one zero, their energies agreed within 0.13 meV per atom in nine of ten, but about one magnetic run in fifty ended in another state."}, "notes": ["A learned potential took the relaxation's first steps, and DFT finished it. No distortion of lower symmetry was looked for, except any that an order of spins or orbitals brings, so the crystal may be unstable against one.", "The values with spin–orbit coupling rest on a further run, with no atom moved. All the others leave it out. In our tests on six compounds, our DFT code and VASP differed by 0.01 eV per atom on average in the coupling's effect on the formation energy.", "The hull is built from a list of measured and predicted phases of these elements, in the same method. Most of those were relaxed by a learned potential and then loosely by DFT, which in a few left the potential's cell as it was.", "In our tests the cohesive energies of 22 transition metals missed by 0.4 eV per atom on average, and a compound carries its elements' errors in proportion.", "The states at the Fermi level are averaged over about 0.1 eV.", "The formation energy is relative to hcp Y (ferromagnetic in r²SCAN, unlike the real metal; the moments lower that metal by about 40 meV per Y atom), fcc Au and hcp Zn.", "Our list of phases has no other structure of this formula, so none was compared."], "values": {"formation_energy_eV_per_atom": -0.538, "energy_above_hull_meV_per_atom": 0, "cohesive_energy_eV_per_atom": 3.1, "band_gap_eV": 0.0, "states_at_fermi_level_per_eV_per_atom": 0.41, "unenhanced_sommerfeld_coefficient_mJ_per_K2_per_mol_of_atoms": 0.96, "density_g_per_cm3": 10.51, "volume_Å3_per_atom": 17.88, "magnetic_order": "none", "formation_energy_with_spin_orbit_eV_per_atom": -0.556, "band_gap_with_spin_orbit_eV": 0.0, "states_at_fermi_level_with_spin_orbit_per_eV_per_atom": 0.38, "dimensions_of_bonding": 3, "is_polar": false, "nearest_neighbours_Å": {"Zn–Zn": 2.64, "Au–Zn": 2.69, "Y–Au": 3.05}, "neighbours": {"Y": "6 Au at 3.05 Å and 12 Zn at 3.45 Å", "Au": "6 Zn at 2.69 Å, 3 Y at 3.05 Å and 3 Au at 3.05 Å", "Zn": "4 Zn at 2.64 Å, 4 Au at 2.69 Å and 4 Y at 3.45 Å [icosahedron]"}, "lowest_mixture_of_other_formulas": [{"formula": "YAu2Zn2", "space_group": "I4/mmm", "share_of_atoms": 0.714, "formation_energy_eV_per_atom": -0.598, "structure_is_from": "OQMD"}, {"formula": "YAu2Zn9", "space_group": "I4_1/amd", "share_of_atoms": 0.286, "formation_energy_eV_per_atom": -0.311, "structure_is_from": "Alexandria"}], "energy_above_that_mixture_meV_per_atom": -22}, "structure": {"cell": {"a": 5.29, "c": 4.427}, "sites": [["Y", "1a", 0, 0, 0], ["Au", "2c", "1/3", "2/3", 0], ["Zn", "3g", 0.5, 0, 0.5]], "relaxed_in": "r²SCAN", "before_relaxation": {"source": "a calculated one from the Open Quantum Materials Database", "space_group": "P6/mmm", "cell": {"a": 5.334, "c": 4.481}, "sites": [["Y", "1a", 0, 0, 0], ["Au", "2c", "1/3", "2/3", 0], ["Zn", "3g", 0.5, 0, 0.5]]}}, "notes_on_the_results": {"notes": ["The relaxed crystal is itself among the listed phases, one from OQMD.", "No lower state came from starting with parallel or opposed spins."]}, "run_times": {"relaxation_and_ground_state": ["The learned potential PET-MAD, first guess at the structure, which DFT may not use (6 atoms): 16 s on 4 vCPUs (AMD EPYC).", "Our DFT code, r²SCAN single point, 10 runs: from 6 s (6 atoms, 384 k-points, light settings) to 28 s (12 atoms, 192 k-points, spin-polarised, light settings) on 4 vCPUs (AMD EPYC), summing to 2.2 min.", "Our DFT code, r²SCAN relaxation (6 atoms, 441 k-points, 5 steps): 12 s on 4 vCPUs (AMD EPYC).", "Our DFT code, r²SCAN relaxation (6 atoms, 1,100 k-points, 4 steps): 8 s on 16 vCPUs (AMD EPYC).", "Our DFT code, r²SCAN single point with band energies (6 atoms, 576 k-points, bands at 182 k-points): 12 s on 4 vCPUs (AMD EPYC).", "Our DFT code, r²SCAN single point with density of states (6 atoms, 252 k-points, 2,016-point k-mesh for the density of states): 7 s on 4 vCPUs (AMD EPYC).", "Our DFT code, r²SCAN+SOC single point with density of states (6 atoms, 252 k-points, 2,016-point k-mesh for the density of states): 13 s on 16 vCPUs (AMD EPYC).", "Together these used 17 vCPU-minutes."]}}